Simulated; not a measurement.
{"formula": "NbIr2Te6", "space_group": "C2/m", "property": "Mössbauer parameters", "of": {"nucleus": "193Ir"}, "method": {"name": "r²SCAN+rVV10", "program": "dft", "known_error": "These runs use's own PAW data, which differ from the ground state's."}, "notes": ["Spin–orbit coupling is left out, which can move the gradients at and beside Ir and Te. In our tests it moved some heavy elements' by next to nothing, and Bi's in Bi₂Se₃ by over half."], "values": {"sites": {"Ir": {"isomer_shift_mm_per_s": -0.57, "quadrupole_splitting_mm_per_s": 1.45, "Vzz_1e21_V_per_m2": 9.07, "asymmetry": 0.5, "Vzz_axis": "at 46° to its shortest bond (to Te)"}}}, "structure": {"cell": {"a": 20.224, "b": 3.921, "c": 5.754, "beta": 90.75}, "sites": [["Ir", "4i", 0.3367, 0, 0.4783], ["Nb", "2a", 0, 0, 0], ["Te", "4i", 0.1201, 0, 0.7896], ["Te", "4i", 0.2165, 0, 0.2746], ["Te", "4i", 0.4518, 0, 0.6984]], "relaxed_in": "r²SCAN+rVV10", "starting_structure": "a calculated one from the Open Quantum Materials Database"}, "ground_state": {"method": "r²SCAN+rVV10", "program": "dft", "energy_above_hull_meV_per_atom": 88, "magnetic_order": "none"}, "notes_on_the_results": {"notes": ["The parameters are for atoms at rest. Velocities are for the γ ray of 73 keV. The splitting has the sign of eQVzz, for the ground level's tabulated quadrupole moment Q of +751 mb (Stone, IAEA, INDC(NDS)-0833, 2021).", "By Löwdin's projections in the DFT code, Ir's d orbitals hold 8.13 electrons, and dxy + dx²−y² − (dxz + dyz)/2 − dz² is +0.02, with z along the axis of Vzz. These counts move charge from anions to cations, so they compare only between sites with like neighbours, and to about 0.03 electron. A positive imbalance makes Vzz more positive, but uneven p orbitals, which aren't counted, often outweigh it.", "The isomer shift is against Ir metal, from the density at the nucleus by a straight line that is fitted to the measured shifts of 7 sites. So few sites make the known error itself unsure, and five of them are complex ions, which we calculated in salts of our own choice."]}, "run_times": {"this_property": ["r²SCAN+rVV10 single point with electric field gradients (9 atoms, 1,750 k-points): 44 s on 16 vCPUs (Intel Xeon).", "r²SCAN+rVV10 single point with electric field gradients on a coarser k-mesh as a check (9 atoms, 972 k-points): 3.2 min on 4 vCPUs (Intel Xeon).", "r²SCAN+rVV10 single point (9 atoms, 400 k-points): 16 s on 16 vCPUs (AMD EPYC).", "Together these used 29 vCPU-minutes."]}}